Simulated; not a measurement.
{"formula": "Sc2HfZn", "space_group": "P4/mmm", "property": "relaxed structure and formation energy", "method": {"name": "r²SCAN", "program": "dft", "known_error": "On alloys and other crystals with few anions or none in our tests, it missed measured formation enthalpies by 0.05 eV per atom and volumes by 1.5% on average. Its competing phases and elements may have used any of our builds. Put on one zero, their energies agreed within 0.13 meV per atom in nine of ten, but about one magnetic run in fifty ended in another state."}, "notes": ["A learned potential took the relaxation's first steps, and DFT finished it. No distortion of lower symmetry was looked for, except any that an order of spins or orbitals brings, so the crystal may be unstable against one.", "The values with spin–orbit coupling rest on a further run, with no atom moved and the spins started along c. All the others leave it out.", "The hull is built from a list of measured and predicted phases of these elements, in the same method. Most of those were relaxed by a learned potential and then loosely by DFT, which in a few left the potential's cell as it was.", "In our tests the cohesive energies of 22 transition metals missed by 0.4 eV per atom on average, and a compound carries its elements' errors in proportion.", "The states at the Fermi level are averaged over about 0.1 eV.", "The formation energy is relative to hcp Sc (ferromagnetic in r²SCAN, unlike the real metal; the moments lower that metal by about 40 meV per Sc atom), hcp Hf and hcp Zn.", "Our list of phases has no other structure of this formula, so none was compared."], "caution": "Some of these results are doubtful; see the notes after them.", "values": {"formation_energy_eV_per_atom": -0.17, "energy_above_hull_meV_per_atom": 52, "cohesive_energy_eV_per_atom": 4.14, "band_gap_eV": 0.0, "states_at_fermi_level_per_eV_per_atom": 0.87, "unenhanced_sommerfeld_coefficient_mJ_per_K2_per_mol_of_atoms": 2.05, "density_g_per_cm3": 6.62, "volume_Å3_per_atom": 20.92, "magnetic_order": "antiferromagnetic", "kind_of_order_is_decided_in_this_method": false, "net_moment_μB_per_formula_unit": 0.0, "formation_energy_with_spin_orbit_eV_per_atom": -0.173, "band_gap_with_spin_orbit_eV": 0.0, "states_at_fermi_level_with_spin_orbit_per_eV_per_atom": 0.85, "dimensions_of_bonding": 3, "is_polar": false, "nearest_neighbours_Å": {"Sc–Zn": 2.91, "Sc–Hf": 3.19}, "neighbours": {"Sc": "4 Zn at 2.91 Å, 4 Hf at 3.19 Å and 5 Sc (4 at 3.21 and 1 at 3.64 Å)", "Hf": "8 Sc at 3.19 Å and 4 Hf at 3.21 Å [cuboctahedron]", "Zn": "8 Sc at 2.91 Å and 4 Zn at 3.21 Å [distorted cuboctahedron]"}, "lowest_mixture_of_other_formulas": [{"formula": "Sc2Zn", "space_group": "Pnma", "share_of_atoms": 0.75, "formation_energy_eV_per_atom": -0.295, "structure_is_from": "OQMD"}, {"formula": "Hf", "share_of_atoms": 0.25}], "energy_above_that_mixture_meV_per_atom": 52}, "structure": {"cell": {"a": 3.212, "c": 8.107}, "sites": [["Sc", "2g", 0, 0, 0.2756], ["Hf", "1c", 0.5, 0.5, 0], ["Zn", "1d", 0.5, 0.5, 0.5]], "relaxed_in": "r²SCAN", "before_relaxation": {"source": "a calculated one from the Alexandria database", "space_group": "P4/mmm", "cell": {"a": 3.217, "c": 8.11}, "sites": [["Sc", "2g", 0, 0, 0.273], ["Hf", "1c", 0.5, 0.5, 0], ["Zn", "1d", 0.5, 0.5, 0.5]]}}, "notes_on_the_results": {"notes": ["The magnetic order is undecided, since the lowest states are too close to rank with confidence. Only some starts reach its moments, and DFT often gives such a metal moments that the real one lacks, so this one's may not be real."]}, "run_times": {"relaxation_and_ground_state": ["The learned potential PET-MAD, first guess at the structure, which DFT may not use (4 atoms): 13 s on 4 vCPUs (Intel Xeon).", "r²SCAN single point, 18 runs: from 5 s (4 atoms, 384 k-points, light settings) to 23 s (8 atoms, 256 k-points, spin-polarised, light settings) on 4 vCPUs (AMD EPYC), summing to 3.1 min.", "r²SCAN single point (8 atoms, 1,280 k-points, spin-polarised): 18 s on 16 vCPUs (AMD EPYC).", "r²SCAN relaxation (4 atoms, 432 k-points, 5 steps): 11 s on 4 vCPUs (AMD EPYC).", "r²SCAN relaxation (4 atoms, 2,560 k-points, 4 steps): 10 s on 16 vCPUs (AMD EPYC).", "r²SCAN single point with band energies (8 atoms, 1,280 k-points, bands at 144 k-points, spin-polarised): 22 s on 16 vCPUs (AMD EPYC).", "r²SCAN single point with density of states (8 atoms, 128 k-points, 1,024-point k-mesh for the density of states, spin-polarised): 19 s on 16 vCPUs (Intel Xeon).", "r²SCAN+SOC single point with density of states (8 atoms, 128 k-points, 1,024-point k-mesh for the density of states): 25 s on 16 vCPUs (AMD EPYC).", "Together these used 39 vCPU-minutes."]}}